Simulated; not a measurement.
{"formula": "KTlSeO3", "space_group": "P-3m1", "property": "electric field gradients and quadrupole couplings", "method": {"name": "r²SCAN", "program": "dft", "known_error": "In our tests on 74 crystals, 83 quadrupole couplings of various elements lay typically 10% from the measured ones, and within 25% four times in five, though small ones can be far off."}, "notes": ["The gradients are for atoms at rest. Vzz is the tensor's principal value of largest size. A coupling is the size of eQVzz/h, for the isotope's tabulated quadrupole moment Q (Stone, IAEA, INDC(NDS)-0833, 2021). A site's number counts its element's sites in the structure's order.", "Spin–orbit coupling is left out, which can move the gradients at and beside Tl. In our tests it moved some heavy elements' by next to nothing, and Bi's in Bi₂Se₃ by over half.", "We haven't compared a gradient at Tl with measurement, so the known error doesn't cover it.", "The remaining notes are on the crystal's structure and ground state.", "The gap in r²SCAN is typically 20 to 30% too narrow, by our tests.", "With spin–orbit coupling a gap in r²SCAN is usually too narrow, so it needn't be nearer the real one than the gap without."], "values": {"sites": {"K1": {"Vzz_1e21_V_per_m2": -0.59, "asymmetry": 0.0, "Vzz_axis": "along c", "isotope": "39K", "quadrupole_coupling_size_MHz": 0.861, "highest_NQR_line_MHz": 0.43}, "K2": {"Vzz_1e21_V_per_m2": -1.68, "asymmetry": 0.0, "Vzz_axis": "along c", "isotope": "39K", "quadrupole_coupling_size_MHz": 2.44, "highest_NQR_line_MHz": 1.22}, "Tl": {"Vzz_1e21_V_per_m2": -2.74, "asymmetry": 0.0}, "Se": {"Vzz_1e21_V_per_m2": -32.7, "asymmetry": 0.0}, "O": {"Vzz_1e21_V_per_m2": 13.0, "asymmetry": 0.09, "isotope": "17O", "quadrupole_coupling_size_MHz": 8.05, "highest_NQR_line_MHz": 2.41}}}, "structure": {"cell": {"a": 6.178, "c": 7.095}, "sites": [["K", "1a", 0, 0, 0], ["K", "1b", 0, 0, 0.5], ["Tl", "2d", "1/3", "2/3", 0.1437], ["Se", "2d", "1/3", "2/3", 0.6643], ["O", "6i", 0.1904, 0.8096, 0.7674]], "relaxed_in": "r²SCAN", "starting_structure": "a guess, made by putting other elements into another crystal's structure, and relaxing or resizing it with learned potentials"}, "ground_state": {"method": "r²SCAN", "program": "dft", "energy_above_hull_meV_per_atom": 6, "magnetic_order": "none"}, "run_times": {"this_property": ["r²SCAN single point with electric field gradients (12 atoms, 180 k-points): 16 s on 4 vCPUs (Intel Xeon)."]}}